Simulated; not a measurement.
{"conductor": "Ta2N (anti-CdI2 type)", "space_group": "P-3m1 (164)", "shape": "a free-standing wire along [0001]", "atoms_in_the_bare_cut's_repeat": "Ta4N2", "nominal_diameter_nm_at_r²SCAN's_lattice": 0.46, "series": ["The wires of Ta2N (anti-CdI2 type) along [0001]"], "about": "The ballistic conductance counts the channels that are open along the current, with the atoms at rest. It's the most that this perfect periodic structure could pass, with ideal contacts, and isn't a resistivity: a real line conducts far less once it's longer than a mean free path, and roughness can scatter its surface's states most.", "method": "Plane-wave PAW DFT in VASP, in r²SCAN, PBEsol, RPBE and PBEsol+SOC, at 450 eV, with the datasets N and Ta_pv, about 11 Å of vacuum and no dipole correction. The structure is r²SCAN's, and in PBEsol and RPBE it's scaled evenly to that method's own bulk volume, without being relaxed again. PBEsol+SOC adds spin–orbit coupling to PBEsol's converged potential from a run with no spin, without further self-consistency. The self-consistent run, which gives the work function, has a Gaussian smearing of 0.06 eV, and k-points that span 60 Å or more. In its fixed potential we took the bands and their slopes at 57 k-points in r²SCAN, on a mesh that is 5 times as fine near the Fermi level. Our own script then continued each level linearly across its cell of that mesh, found the chemical potential at 300 K, and averaged the number of open channels over the electrons' energies. The bulk's values are calculated likewise, along the same direction. The nominal diameter and cross-section are those of a cylinder that holds the conductor's atoms at the bulk's mean volume for an atom. The excess energy is at 0 K, over as much of the bulk crystal as its atoms make. 1 fΩ m² is 10⁻¹⁵ Ω m², and one quantum is 77.5 µS.", "structure_found_by": "Of the round cuts of about this diameter through the crystal, we took the one that breaks the fewest bonds for its girth and keeps near the formula, by a count of bonds and not by DFT. It keeps r²SCAN's bulk lattice along its axis, in the shortest repeat. PBEsol relaxed all its atoms, both as cut and from a shaken start with no symmetry. The shaken one ended no lower, to within 4 meV, so r²SCAN then relaxed the other. Longer repeats and other packings weren't searched, so it needn't be the lowest form, and a real wire might reconstruct or break up. r²SCAN's relaxation has 0.1 eV of smearing, and k-points that span 80 Å or more. With those it also tried a start with parallel moments and one with mixed signs. No moment of 0.1 μB stayed that lowers the cell by 3 meV. r²SCAN's final run at that structure had no spin and a conductance along [0001] of 1.01 per fΩ m². Another start ended 57 meV lower, with a largest moment of 0.10 μB and a conductance along [0001] of 0.723 per fΩ m². We then relaxed it once more, from that other start, with the final run's settings, and with each stage taking the last one's density. It then lay 59 meV below the first of those two states. The results are all at this last structure, where the other methods start from its moments, and take a start from larger ones only if it ends over 3 meV lower. Another magnetic order may be lower still.", "tests": "Our sums gave free electrons' exact conductance within 1% in one, two and three dimensions, but they can miscount at a node or a small gap, usually upwards, unless the mesh there is very fine. Several metals' bulk conductances are within about 1% of those that a second code, our DFT code, gave by another method, and CoSi's and CuAl2's within 3%. A finer mesh moved most tested bulks' by at most about 1%. In six wires, of Cu, Ru, Mo, NiAl, CoSi and NbAs, a cutoff of 600 eV, 5 Å more vacuum or denser k-points in the self-consistent run moved r²SCAN's conductance by at most 1.3%, its excess energy by 0.2% and its work function by 0.09 eV (2%). Two other settings matter more. ", "lab_check": "The conductance hasn't been checked against measurements. The work functions missed our check, on 24 clean faces of ten elements, in films of 1.5 nm or more, against Derry, Kern and Worth's recommended values (as arXiv:1902.07811 quotes them). On average r²SCAN's were 0.28 eV (5.9%) off, PBEsol's 0.20 eV (4.2%) and RPBE's 0.41 eV (8.7%), mostly too low, where our mark was 5%. Their changes between faces were 38 to 43% off, against a mark of 35%, though about 89% had the right sign.", "doubts": ["Some of these results are doubtful; see the notes after them."], "results": {"r²SCAN": {"ballistic_conductance_along": {"[0001]": {"in_quanta_of_2e2_over_h": 1.52, "per_area_of_the_cross_section_per_fOhm_m2": 0.72, "the_bulk's_per_fOhm_m2": 0.924, "over_the_bulk's": 0.779, "quanta_with_the_chemical_potential_shifted_by_eV": {"-0.2": 1.09, "-0.1": 1.71, "+0.1": 1.49, "+0.2": 1.3}, "percent_in_the_up_spin": 67, "conductivity_over_the_bulk's_if_all_states_had_one_lifetime": 0.529}}, "density_of_states_at_the_chemical_potential_per_eV_and_atom_of_the_conductor": 0.414, "the_bulk's_density_of_states": 0.38, "work_function_eV": 3.23, "excess_energy_eV_per_atom": 2.164, "excess_energy_per_nominal_surface_J_m2": 2.96, "moments_in_the_atoms'_spheres_muB": {"least": -0.02, "most": 0.1, "sum": 0.19}}, "PBEsol": {"lengths_scaled_by": 0.9957, "ballistic_conductance_along": {"[0001]": {"in_quanta_of_2e2_over_h": 1.68, "per_area_of_the_cross_section_per_fOhm_m2": 0.802, "the_bulk's_per_fOhm_m2": 0.911, "over_the_bulk's": 0.88, "quanta_with_the_chemical_potential_shifted_by_eV": {"-0.2": 1.03, "-0.1": 1.59, "+0.1": 1.61, "+0.2": 1.97}, "percent_in_the_up_spin": 70, "conductivity_over_the_bulk's_if_all_states_had_one_lifetime": 0.545}}, "density_of_states_at_the_chemical_potential_per_eV_and_atom_of_the_conductor": 0.732, "the_bulk's_density_of_states": 0.377, "work_function_eV": 3.26, "excess_energy_eV_per_atom": 2.276, "excess_energy_per_nominal_surface_J_m2": 3.14, "moments_in_the_atoms'_spheres_muB": {"least": 0.01, "most": 0.08, "sum": 0.24}}, "RPBE": {"lengths_scaled_by": 1.009, "ballistic_conductance_along": {"[0001]": {"in_quanta_of_2e2_over_h": 1.59, "per_area_of_the_cross_section_per_fOhm_m2": 0.741, "the_bulk's_per_fOhm_m2": 0.893, "over_the_bulk's": 0.83, "quanta_with_the_chemical_potential_shifted_by_eV": {"-0.2": 1.02, "-0.1": 1.52, "+0.1": 1.4, "+0.2": 1.7}, "percent_in_the_up_spin": 69, "conductivity_over_the_bulk's_if_all_states_had_one_lifetime": 0.533}}, "density_of_states_at_the_chemical_potential_per_eV_and_atom_of_the_conductor": 0.666, "the_bulk's_density_of_states": 0.4, "work_function_eV": 3.14, "excess_energy_eV_per_atom": 1.862, "excess_energy_per_nominal_surface_J_m2": 2.5, "moments_in_the_atoms'_spheres_muB": {"least": 0.0, "most": 0.09, "sum": 0.22}}, "PBEsol+SOC": {"lengths_scaled_by": 0.9957, "ballistic_conductance_along": {"[0001]": {"in_quanta_of_2e2_over_h": 2.1, "per_area_of_the_cross_section_per_fOhm_m2": 1.0, "the_bulk's_per_fOhm_m2": 0.859, "over_the_bulk's": 1.17, "quanta_with_the_chemical_potential_shifted_by_eV": {"-0.2": 1.0, "-0.1": 1.15, "+0.1": 1.99, "+0.2": 1.39}, "conductivity_over_the_bulk's_if_all_states_had_one_lifetime": 0.384}}, "density_of_states_at_the_chemical_potential_per_eV_and_atom_of_the_conductor": 1.49, "the_bulk's_density_of_states": 0.367}}, "agreement_on_the_conductance_per_area": {"[0001]": {"range_across_methods_as_percent_of_their_mean": 35, "it_is": "above the bulk's in some methods, and below it in others"}}, "inside_the_wire": {"about": "In r²SCAN. The shares of the conductance along [0001] weigh each state by its projections on the atoms' spheres, which favour d orbitals.", "a_bond_joins_atoms_of_the_ideal_cut_within_A": 2.61, "percent_of_the_bulk's_bonds_lost": 50, "mean_change_in_a_bond's_length_percent": -7.1, "widest_distance_across_between_nuclei_A": 3.1, "percent_of_atoms_that_lost_a_bond": 100, "percent_of_the_conductance_on_those": 100}, "structure_in_r²SCAN": {"repeat_A": [[4.8955, 0.0, 0.0]], "currents'_directions": {"[0001]": [1.0, 0.0, 0.0]}, "atoms_A": [["Ta", 3.487, 3.846, 6.522], ["Ta", 1.249, 2.547, 5.772], ["N", 0.166, 3.971, 4.998], ["N", 0.166, 2.589, 7.392], ["Ta", 1.175, 5.334, 5.913], ["Ta", 1.175, 4.063, 8.114]], "their_moments_muB": [-0.02, 0.01, 0.0, 0.0, 0.1, 0.1]}, "notes_on_the_results": {"doubts": ["It has moments in r²SCAN, unlike the bulk in these runs. r²SCAN tends to overestimate a metal's moments, so they may be too large or spurious.", "In r²SCAN two starts ended in different states of the spins, and this is the lowest that we found.", "PBEsol's state has some spin, which PBEsol+SOC leaves out, so their difference needn't have the size, or even the sign, of spin–orbit coupling's own effect."]}, "run_times": ["r²SCAN relaxation of a bulk crystal, in VASP, 2 runs (3 atoms): 51 to 266 s each on 16 vCPUs (AMD EPYC).", "r²SCAN bands of a bulk crystal, in VASP (3 atoms): 279 s on 32 vCPUs (Intel Xeon).", "PBEsol relaxation of a bulk crystal, in VASP, 2 runs (3 atoms): 14 to 103 s each on 16 vCPUs (AMD EPYC).", "PBEsol bands of a bulk crystal, in VASP (3 atoms): 78 s on 32 vCPUs (AMD EPYC).", "RPBE relaxation of a bulk crystal, in VASP, 2 runs (3 atoms): 65 to 81 s each on 16 vCPUs (AMD EPYC).", "RPBE bands of a bulk crystal, in VASP (3 atoms): 139 s on 32 vCPUs (AMD EPYC).", "PBEsol bands with spin–orbit coupling of a bulk crystal, in VASP (3 atoms): 361 s on 32 vCPUs (Intel Xeon).", "PBEsol relaxation of a wire, in VASP, 2 runs (6 atoms): 87 to 101 s each on 16 vCPUs (AMD EPYC).", "r²SCAN relaxation of a wire, in VASP (6 atoms): 231 s on 16 vCPUs (AMD EPYC).", "r²SCAN single point of a wire, in VASP, 4 runs (6 atoms): 132 to 1,067 s each on 16 vCPUs (AMD EPYC).", "r²SCAN bands of a wire, in VASP, 2 runs (6 atoms): 707 to 1,715 s each on 16 vCPUs (AMD EPYC, Intel Xeon).", "r²SCAN single point of a bulk crystal, in VASP (3 atoms): 77 s on 16 vCPUs (AMD EPYC).", "PBEsol bands of a wire, in VASP, 2 runs (6 atoms): 154 to 660 s each on 16 vCPUs (AMD EPYC, Intel Xeon).", "PBEsol single point of a bulk crystal, in VASP (3 atoms): 42 s on 16 vCPUs (AMD EPYC).", "RPBE bands of a wire, in VASP, 2 runs (6 atoms): 193 to 515 s each on 16 vCPUs (AMD EPYC, Intel Xeon).", "RPBE single point of a bulk crystal, in VASP (3 atoms): 55 s on 16 vCPUs (AMD EPYC).", "PBEsol bands with spin–orbit coupling of a wire, in VASP, 2 runs (6 atoms): 436 to 816 s each on 16 vCPUs (AMD EPYC).", "r²SCAN relaxation and then bands of a wire, in VASP (6 atoms): 1,913 s on 16 vCPUs (Intel Xeon).", "PBEsol single point of a wire, in VASP (6 atoms): 88 s on 16 vCPUs (AMD EPYC).", "RPBE single point of a wire, in VASP (6 atoms): 59 s on 16 vCPUs (Intel Xeon)."]}